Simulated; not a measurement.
{"formula": "TlScSnCl6", "space_group": "P312", "property": "refractive index and optical absorption", "method": {"name": "r²SCAN+rVV10 by independent particles, moved to HSE06's gap, without excitons, local fields, phonons or spin–orbit coupling", "program": "dft", "known_error": "In our tests on 54 crystals with direct gaps over 1.2 eV, it missed the refractive index measured below the gap by 3% on average, while Abbe numbers were about a quarter too high, and absorption near the edge was often only half the measured."}, "notes": ["If p, d or f levels of Tl form a band edge, spin–orbit coupling mixes them, which can brighten a weak or forbidden transition, though not one that parity forbids.", "The onsets share the error of HSE06's gap. In our tests on 150 semiconductors to which it gave 1 to 4 eV, HSE06 missed the measured gap by 0.3 eV on average, and was up to about 1 eV too narrow in ionic ones.", "In our tests on five halides of Tl or Pb, HSE06's gap with the coupling was 0.4 to 1.0 eV narrower than the measured one.", "Coordinates of k are in the reciprocal axes of the conventional cell.", "The remaining notes are on the crystal's structure and ground state.", "The gap of a halide in r²SCAN+rVV10 is typically 25 to 35% too narrow, by our tests."], "caution": "Some of these results are doubtful; see the notes after them.", "values": {"refractive_index_at_long_wavelengths": 1.93, "electronic_permittivity": 3.74, "refractive_index_at_589_nm": 2.0, "refractive_index_at_589_nm_by_polarisation": {"across c": 2.04, "along c": 1.94}, "birefringence_at_long_wavelengths": 0.077, "birefringence_at_589_nm": 0.097, "abbe_number": 18, "onset_of_direct_absorption_at_1_per_μm_eV": 4.15, "onset_above_band_gap_eV": 0.14, "onset_of_direct_absorption_at_10_per_μm_eV": 4.15, "direct_absorption_at_589_nm_per_μm": 0, "efficiency_of_an_ideal_solar_cell_0.5_μm_thick_by_direct_absorption_percent": 0.0}, "structure": {"cell": {"a": 7.027, "c": 6.415}, "sites": [["Tl", "1a", 0, 0, 0], ["Sc", "1d", "1/3", "2/3", 0.5], ["Sn", "1f", "2/3", "1/3", 0.5], ["Cl", "6l", 0.0346, 0.3887, 0.2731]], "relaxed_in": "r²SCAN+rVV10", "starting_structure": "a calculated one from the Alexandria database"}, "ground_state": {"method": "r²SCAN+rVV10", "program": "dft", "energy_above_hull_meV_per_atom": 43, "magnetic_order": "none"}, "notes_on_the_results": {"notes": ["Every transition is moved up by 0.90 eV, which makes the least direct gap 4.15 eV, as in HSE06. The band gap in HSE06 is 4.00 eV, and without phonons nothing is absorbed between the two.", "The transition across r²SCAN+rVV10's least direct gap, at a point near k = (0, 0, 0.11), is weak: its Kane energy 2|p|²/m is 0.69 eV, as a mean over polarisations (1.0 across c and 0.00 along c). The first transition at that point whose mean Kane energy is 1 eV or more lies 0.70 eV higher. But absorption is strong just above that gap, so the transition across the least direct gap doesn't describe the edge.", "Up to 11 eV, the mean ε₂, smoothed by 0.1 eV, has peaks of 5.1 at 4.2 eV, 3.3 at 5.1 eV, 5.5 at 6.0 eV and 7.0 at 7.8 eV.", "Spin–orbit coupling, which is left out, narrows the least direct gap by 0.10 eV, and may move the onsets by as much."]}, "run_times": {"this_property": ["HSE06 single point with band energies (9 atoms, 3×3×3 k-mesh, bands at 10 k-points): 35 s on 16 vCPUs (Intel Xeon).", "r²SCAN+rVV10 single point with independent-particle optics (9 atoms, 80 k-points, 94 bands, k·p interpolation between the k-points): 51 s on 4 vCPUs (Intel Xeon).", "r²SCAN+rVV10 single point with independent-particle optics (9 atoms, 80 k-points, 1 k-point for the optics, 26 empty bands): 36 s on 4 vCPUs (Intel Xeon).", "Together these used 15 vCPU-minutes."]}}